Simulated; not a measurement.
{"formula": "MgAu2Ga", "space_group": "P6_3/mmc", "property": "surface energy and work function", "of": {"face": "(1 0 -1 0)", "termination": "half a plane of Ga, with MgAu2 at 1.27 Å beneath it as cut"}, "method": {"name": "r²SCAN on a slab", "program": "dft", "known_error": "In our r²SCAN tests, work functions were 0.2 eV too low on average and up to 0.7 (37 faces of 16 crystals), and five elements' mean surface energies within 21% of measurement; compounds' are untested."}, "notes": ["The surface stress is rough: in our test on one face of a metal, it went from 0.8 to 1.9 N/m with the mesh and the thickness.", "The cut leaves half of one plane on each side, and a face that ends in a whole plane can have very different values.", "The cut breaks 15.8 Au–Ga (2.65 Å), 15.8 Mg–Ga (3.34 Å), 10.5 Mg–Au (2.89 Å) and 5.3 Au–Au (2.97 Å) bonds per nm², for the two new faces together.", "The slab is bare and stoichiometric. A learned potential (PET-OMat) chose its cut and starting positions, from which r²SCAN relaxed it. A reconstruction may have been missed, and no other thickness was tried.", "The values leave out spin–orbit coupling."], "caution": "Some of these results are doubtful; see the notes after them.", "structure": {"cell": {"a": 4.387, "c": 8.682}, "sites": [["Mg", "2c", "1/3", "2/3", 0.25], ["Au", "4f", "1/3", "2/3", 0.5897], ["Ga", "2a", 0, 0, 0]], "relaxed_in": "r²SCAN", "starting_structure": "a measured one from the Crystallography Open Database", "slab": {"atoms": 24, "thickness_A": 11.4, "surface_cell": {"a": 4.39, "b": 8.68, "gamma": 90.0}}}, "values": {"surface_energy_J_per_m2": 1.09, "work_function_eV": 4.15, "tensile_surface_stress_averaged_over_directions_N_per_m": 0.5, "outer_atoms_move_out_from_slab_middle_A": {"Ga": 0.06}}, "ground_state": {"method": "r²SCAN", "program": "dft", "energy_above_hull_meV_per_atom": 0, "magnetic_order": "none"}, "notes_on_the_results": {"notes": ["The final run, on a finer mesh than the relaxation's, leaves forces of up to 0.08 eV/Å, so the moves are rough.", "Another cut of this face gives 1.04 J/m², as the mean of its two sides."]}, "run_times": {"this_property": ["The learned potential PET-OMat, first guess at the structure, which DFT may not use (8 atoms): 7 s on 4 vCPUs (AMD EPYC).", "The learned potential PET-OMat, screening and relaxations of candidate slabs, 3 runs (at most 112 atoms): from 49 s (1 face) to 8.3 min (13 faces) on 16 vCPUs, summing to 10 min.", "r²SCAN relaxation in a fixed cell, 7 runs (cell with vacuum): from 24 s (16 atoms, 81 k-points, 6 steps) to 2.0 min (32 atoms, 45 k-points, 6 steps) on 16 vCPUs (AMD EPYC), summing to 8.5 min.", "r²SCAN single point, 8 runs: from 14 s (16 atoms, 169 k-points, cell with vacuum) to 2.0 min (32 atoms, 104 k-points, cell with vacuum) on 16 vCPUs (AMD EPYC), summing to 8.4 min.", "r²SCAN single point, 3 runs (8 atoms): from 25 s (1,352 k-points) to 2.2 min (1,495 k-points) on 4 vCPUs (AMD EPYC), summing to 4.0 min.", "Together these used 7.4 vCPU-hours.", "These runs were for 7 cuts of its faces together."]}}